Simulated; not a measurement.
{"formula": "NbV0.75P0.25O5", "space_group": "Pnma", "property": "random alloy", "of": {"alloy": "NbV1-xPxO5", "x": 0.25}, "method": {"name": "r²SCAN on a special quasirandom cell of 112 atoms, at 0 K and without the entropy of mixing; the gap is HSE06's without spin–orbit coupling, self-consistent on one k-point, plus what a dense mesh adds in the end members, and with degenerate band edges averaged", "program": "The DFT code, and icet 4.0 for the arrangement", "known_error": "In our tests on 25 oxides of early transition metals to which it gave 2 to 4 eV, HSE06 missed the measured gap, mostly an edge of absorption, by 0.4 eV on average, and was usually too wide."}, "notes": ["In our tests two codes' mixing energies differed by up to 1.3 meV per atom, which here would be 0.05 eV in the interaction parameter.", "The cell holds only 4 P atoms, so it is a rough stand-in for a random alloy, above all for the bowing.", "The distances are means over each shared site's 4 nearest atoms.", "Coordinates of k are in the reciprocal axes of the conventional cell."], "caution": "Some of these results are doubtful; see the notes after them.", "values": {"band_gap_eV": 3.54, "band_gap_with_spin_orbit_eV": 3.53, "gap_type": null, "valence_top_at": "zone-boundary point k = (0.5, 0, 0.5)", "conduction_bottom_at": "Γ", "least_direct_gap_eV": 3.56, "bowing_at_this_x_eV": -0.78, "end_members_gaps_in_this_structure_eV": {"NbVO5": 3.27, "NbO(PO4)": 3.76}, "mixing_energy_meV_per_atom": 4.0, "interaction_parameter_eV_per_shared_site": 0.149, "formation_energy_eV_per_atom": -2.707, "density_g_per_cm3": 3.33, "volume_Å3_per_atom": 15.6, "volume_above_vegards_law_percent": -2.6, "mean_nearest_neighbour_distances_Å": {"V–O": 1.7, "P–O": 1.53}}, "structure": {"cell": {"a": 11.675, "b": 5.45, "c": 6.864}, "sites": [["Nb", "4c", 0.0593, 0.25, 0.1588], [{"V": 0.75, "P": 0.25}, "4c", 0.3457, 0.25, 0.9692], ["O", "4a", 0, 0, 0], ["O", "4c", 0.2074, 0.25, 0.0262], ["O", "4c", 0.4223, 0.25, 0.1726], ["O", "8d", 0.1251, 0.5055, 0.3432]], "relaxed_in": "r²SCAN", "starting_structure": "one between the relaxed NbVO5 and NbO(PO4), both begun in the structure of NbVO5, which is a calculated one from the Materials Cloud three-dimensional crystals database, as copied in the data set Massive Atomic Diversity"}, "ground_state": {"method": "r²SCAN", "program": "dft", "energy_above_hull_meV_per_atom": 4}, "notes_on_the_results": {"notes": ["The gap lies 0.1 eV above the line between the end members', which may come from a distortion that they weren't free to make, or from so small a cell's lack of the clusters that would narrow it. The bowing is in the same doubt.", "The direct and indirect gaps are too close to tell which is the smaller.", "By a learned potential, NbVO5 would distort in this structure and gain 1 meV per atom. Its energy and volume leave that out, while the alloy's cell was free to distort, so the mixing energy may be too low, and the departure from Vegard's law may be the distortion's.", "By a learned potential, NbO(PO4) would distort in this structure and gain 4 meV per atom. Its energy and volume leave that out, while the alloy's cell was free to distort, so the mixing energy may be too low, and the departure from Vegard's law may be the distortion's.", "The structure is the supercell's average, in NbVO5's symmetry, and the atoms lie up to 0.46 Å from its sites. A learned potential took the relaxation's first steps, and DFT finished it.", "The formation energy is relative to bcc Nb, black P (measured enthalpies usually start from red P or else from white P, which lies higher), bcc V and O₂ molecules."]}, "run_times": {"this_property": ["The learned potential PET-OMat, first guess at the structure, which DFT may not use (28 atoms): 16 s on 4 vCPUs (Intel Xeon).", "r²SCAN single point, 2 runs (28 atoms): 26 s (80 k-points) and 32 s (24 k-points, spin-polarised) on 4 vCPUs.", "r²SCAN relaxation (28 atoms, 24 k-points, 7 steps): 17 s on 4 vCPUs (Intel Xeon 6975P-C).", "r²SCAN single point with band energies (28 atoms, 24 k-points, bands at 60 k-points): 3 s on one H100 GPU.", "r²SCAN single point with band energies (28 atoms, 24 k-points, bands at 22 k-points): 25 s on 4 vCPUs (Intel Xeon 6975P-C).", "The learned potential PET-MAD, first guess at the structure, which DFT may not use (28 atoms): 12 s on 4 vCPUs (AMD EPYC).", "r²SCAN single point, 3 runs (28 atoms): from 21 s to 25 s (both of those: 32 k-points) on 4 vCPUs (AMD EPYC), summing to 68 s.", "r²SCAN single point (28 atoms, 108 k-points): 11 s on 16 vCPUs (AMD EPYC).", "r²SCAN relaxation, 2 runs: 10 s (28 atoms, 24 k-points, 5 steps) and 1.9 min (112 atoms, 2×2×2 k-mesh, 7 steps) on 16 vCPUs (AMD EPYC).", "r²SCAN single point with band energies, 3 runs: from 7 s (28 atoms, 24 k-points, bands at 15 k-points) to 17 s (112 atoms, 1 k-point, bands at 2 k-points) on 16 vCPUs (AMD EPYC), summing to 35 s.", "r²SCAN single point with band energies, 3 runs (28 atoms): from 11 s (4 k-points, bands at 3 k-points) to 17 s (24 k-points, bands at 10 k-points) on 4 vCPUs (AMD EPYC), summing to 40 s.", "The learned potential PET-MAD, relaxations of the shaken end members, with the choice of their supercell (112 atoms): 4.0 min on 4 vCPUs (AMD EPYC).", "HSE06 single point with band energies, 4 runs (28 atoms, bands at 3 k-points): from 24 s (4 k-points) to 36 s (24 k-points) on 16 vCPUs (AMD EPYC), summing to 2.0 min.", "icet and the learned potential PET-MAD, search for a special quasirandom structure, and its relaxation to start DFT from (112 atoms): 3.0 min on 4 vCPUs (AMD EPYC).", "r²SCAN+SOC single point with band energies, 2 runs (28 atoms, 4 k-points, bands at 3 k-points): 9 to 10 s each on 16 vCPUs (AMD EPYC).", "HSE06 single point with unfolded bands (112 atoms, 1 k-point, bands at 2 k-points): 20 min on 16 vCPUs (AMD EPYC).", "Together these used 7.5 vCPU-hours and 3 s of an H100.", "Its runs, timed or not, include those on its pure end members."]}}